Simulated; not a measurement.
{"formula": "Pt2CoAl", "space_group": "I4/mmm", "property": "magnetic moments under pressure", "method": {"name": "r²SCAN, from cells of slightly less and more volume with the shape and atoms relaxed, at 0 K", "program": "dft", "known_error": "In our tests of r²SCAN on three strongly magnetic metals, the net moment's fall with pressure was within 12% of the measured one in two of them, but three times too small in YFe₂, and in 29 crystals whose d ln m/d ln V was 1 or more, another meta-GGA found no magnetic order in half, and typically differed by a factor of two in the rest."}, "notes": ["The values leave out spin–orbit coupling.", "The remaining notes are on the crystal's structure and ground state.", "r²SCAN puts the magnetic metals Cr, Fe and Co too low in energy beside many of their compounds, so one that has been made can seem unstable, most of all where that element is among its competing phases.", "r²SCAN can give a metal moments that are too large, or that the real one lacks, and can choose the wrong order."], "structure": {"cell": {"a": 3.922, "c": 7.172}, "sites": [["Pt", "4d", 0, 0.5, 0.25], ["Co", "2a", 0, 0, 0], ["Al", "2b", 0, 0, 0.5]], "relaxed_in": "r²SCAN", "starting_structure": "a calculated one from the Alexandria database"}, "values": {"log_moment_slope_with_log_volume": 0.52, "hydrostatic_bulk_modulus_GPa": 216}, "ground_state": {"method": "r²SCAN", "program": "dft", "energy_above_hull_meV_per_atom": 7, "magnetic_order": "ferromagnetic"}, "notes_on_the_results": {"notes": ["With 2% less and more volume (steps of 0.02 in ln V), and the shape and atoms relaxed, in the same magnetic order, the pressure changes by +4.53 and −4.10 GPa, which is a bulk modulus of 216 GPa. Each 1% of volume changes a by 0.33% and c by 0.34%.", "The integral of the spin density's size, which is 0.65 μB per atom, changes by −1.04% when squeezed and by +1.04% when stretched, so d ln m/d ln V is 0.52. The net moment changes by −0.018 and +0.019 μB per formula unit."]}, "run_times": {"this_property": ["r²SCAN relaxation in a fixed cell, 5 runs (4 atoms, 3,888 k-points, spin-polarised, 1 step): 8 to 22 s each on 16 vCPUs, summing to 59 s."]}}